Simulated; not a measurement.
{"formula": "AgCu3Cr4O12", "space_group": "Im-3", "property": "relaxed structure and formation energy", "method": {"name": "r²SCAN+U (U = 3 eV on Cu and 1 eV on Cr)", "program": "dft", "known_error": "On oxides, oxysalts and halides of mono- and divalent Cu in our tests, each left out of the fit of its elements' energies, it missed measured formation enthalpies by 0.02 eV per atom on average. Its competing phases and elements may have used any of our builds. Put on one zero, their energies agreed within 0.13 meV per atom in nine of ten, but about one magnetic run in fifty ended in another state."}, "notes": ["A learned potential took the relaxation's first steps, and DFT finished it. No distortion of lower symmetry was looked for, except any that an order of spins or orbitals brings, so the crystal may be unstable against one.", "The hull is built from a list of measured and predicted phases of these elements, in the same method. Most of those were relaxed by a learned potential and then loosely by DFT, which in a few left the potential's cell as it was.", "The energies of the metals with a U, and of O₂, F₂ and Cl₂, each have a shift that is fitted to measured formation enthalpies.", "The states at the Fermi level are averaged over about 0.1 eV.", "The formation energy is relative to fcc Ag, Cu's fitted energy, Cr's fitted energy and O₂'s fitted energy.", "Our list of phases has no other structure of this formula, so none was compared.", "r²SCAN+U can choose the wrong magnetic order, or give one to a crystal that really has none."], "caution": "Some of these results are doubtful; see the notes after them.", "values": {"formation_energy_eV_per_atom": -1.446, "energy_above_hull_meV_per_atom": 82, "band_gap_eV": 0.0, "states_at_fermi_level_per_eV_per_atom": 0.35, "unenhanced_sommerfeld_coefficient_mJ_per_K2_per_mol_of_atoms": 0.82, "density_g_per_cm3": 6.13, "volume_Å3_per_atom": 9.46, "magnetic_order": "antiferromagnetic", "kind_of_order_is_decided_in_this_method": false, "net_moment_μB_per_formula_unit": 0.0, "dimensions_of_bonding": 3, "is_polar": false, "nearest_neighbours_Å": {"Cu–O": 1.86, "Cr–O": 1.94, "Ag–O": 2.61}, "neighbours": {"Ag": "12 O at 2.61 Å [AgO₁₂ icosahedron]", "Cu": "8 O (4 at 1.86 and 4 at 2.70 Å) [CuO₄ square]", "Cr": "6 O at 1.94 Å [CrO₆ octahedron]", "O": "2 Cu at 1.86 and 2.70 Å, 2 Cr at 1.94 Å and 1 Ag at 2.61 Å"}, "shortest_distances_of_other_pairs_Å": {"Ag–Cr": 3.13, "Cu–Cr": 3.13, "Ag–Cu": 3.62, "Cu–Cu": 3.62, "Cr–Cr": 3.62}, "lowest_mixture_of_other_formulas": [{"formula": "CrO2", "space_group": "P4_2/mnm", "share_of_atoms": 0.525, "formation_energy_eV_per_atom": -2.077, "structure_is_from": "the Materials Project"}, {"formula": "CuO", "space_group": "C2/c", "share_of_atoms": 0.3, "formation_energy_eV_per_atom": -0.813, "structure_is_from": "the Materials Project"}, {"formula": "Ag2CrO4", "space_group": "Pnma", "share_of_atoms": 0.175, "formation_energy_eV_per_atom": -1.107, "structure_is_from": "the Materials Project"}], "energy_above_that_mixture_meV_per_atom": 82}, "structure": {"cell": {"a": 7.234}, "sites": [["Ag", "2a", 0, 0, 0], ["Cu", "6b", 0, 0.5, 0.5], ["Cr", "8c", 0.25, 0.25, 0.25], ["O", "24g", 0, 0.1773, 0.3136]], "relaxed_in": "r²SCAN+U (U = 3 eV on Cu and 1 eV on Cr)", "before_relaxation": {"source": "a calculated one from the Alexandria database", "space_group": "Im-3", "cell": {"a": 7.389}, "sites": [["Ag", "2a", 0, 0, 0], ["Cu", "6b", 0, 0.5, 0.5], ["Cr", "8c", 0.25, 0.25, 0.25], ["O", "24g", 0, 0.1723, 0.3162]]}}, "notes_on_the_results": {"notes": ["Through its 12 O, Ag shares faces with 8 Cr, edges with 6 Cu, and corners with 12 Cu. Through its 8 O, Cu shares edges with 2 Ag, 4 Cu and 8 Cr, and corners with 4 Ag. Through its 6 O, Cr shares faces with 2 Ag, edges with 6 Cu, and corners with 6 Cr (Cr–O–Cr 138°).", "The magnetic order is undecided, since the states that were compared may fill their orbitals differently.", "In its magnetic order, a distortion strains the crystal by up to 0.9%, which is averaged out in the structure that is given.", "Occupations of the d shells' natural orbitals, out of 1 for each spin, with U = 1 eV on Cr and 3 eV on Cu: Cu, 1.00, 0.99 × 2, 0.98, 0.65 in both spins; Cr, majority 0.93, 0.90, 0.80, 0.36, 0.34 and minority 0.28 × 2, 0.14, 0.12, 0.11.", "The electrons with a U may settle in several states, and this is the lowest that a search found in this cell.", "The crystal comes out as a metal with its U, which suits insulators: a U favours moments, and an order of charges or orbitals that would open a gap can be missed."]}, "run_times": {"relaxation_and_ground_state": ["The learned potential PET-OMat, first guess at the structure, which DFT may not use (20 atoms): 9 s on 4 vCPUs (AMD EPYC).", "r²SCAN+U single point, 20 runs (20 atoms): from 8 s (5×5×5 k-mesh, light settings) to 31 s (5×5×5 k-mesh, spin-polarised, light settings) on 4 vCPUs, summing to 6.2 min.", "r²SCAN+U single point, 18 runs (spin-polarised): from 9 s (20 atoms, 5×5×5 k-mesh, light settings) to 2.2 min (20 atoms, 8×8×8 k-mesh) on 16 vCPUs, summing to 8.7 min.", "r²SCAN+U search for the lowest filling of the orbitals, 2 runs (spin-polarised, light settings): 14 s (20 atoms, 3×3×3 k-mesh) and 70 s (40 atoms, 8 k-points) on 4 vCPUs.", "r²SCAN+U relaxation, 4 runs (spin-polarised): from 18 s (20 atoms, 6×6×6 k-mesh, 6 steps) to 60 s (40 atoms, 5×5×5 k-mesh, 5 steps) on 16 vCPUs (AMD EPYC), summing to 2.4 min.", "r²SCAN+U single point with band energies (40 atoms, 256 k-points, bands at 142 k-points, spin-polarised): 2.7 min on 16 vCPUs (AMD EPYC).", "Together these used 4.2 vCPU-hours."]}}